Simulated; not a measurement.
{"formula": "Ni2P", "space_group": "P-62m", "property": "relaxed structure and ground state", "method": {"name": "r²SCAN", "program": "ABINIT 10.8.3", "in_general": "The crystal is relaxed with density functional theory in ABINIT, a plane-wave PAW code, using r²SCAN, a meta-GGA functional, with spin. DFT starts from a learned potential's guess (PET-MAD or PET-OMat) where that lies near the starting structure, and from the starting structure too where the guess goes far. A few collinear magnetic orders are tried wherever a moment survives, and the relaxation keeps the starting symmetry unless such an order lowers it. All this is at 0 K, for perfectly ordered crystals, without zero-point energy, spin–orbit coupling, a Hubbard U or long-range dispersion forces. ABINIT's PAW files are the JTH set, which was made with PBE."}, "values": {"volume_Å3_per_atom": 10.95, "density_g_per_cm3": 7.5, "formation_energy_eV_per_atom": -0.479, "band_gap_eV": 0.0, "magnetic_order": "none"}, "structure": {"cell": {"a": 5.816, "c": 3.365}, "sites": [["Ni", "3f", 0.4013, 0, 0], ["Ni", "3g", 0.7412, 0, 0.5], ["P", "1a", 0, 0, 0], ["P", "2d", "1/3", "2/3", 0.5]], "relaxed_in": "r²SCAN", "starting_structure": "a measured one from the Crystallography Open Database", "before_relaxation": {"space_group": "P-62m", "cell": {"a": 5.859, "c": 3.382}, "sites": [["Ni", "3f", 0.4043, 0, 0], ["Ni", "3g", 0.7425, 0, 0.5], ["P", "1a", 0, 0, 0], ["P", "2d", "1/3", "2/3", 0.5]]}}, "measured": ["Measured at an unlisted temperature: a = 5.859 Å and c = 3.382 Å (Arkiv foer Kemi 23, 335, 1965; COD 1537576). The relaxed volume is 2.0% smaller. In the measured cell, the relaxed fractional coordinates put every atom within 0.02 Å of its measured place."], "notes_on_the_results": {"notes": ["Relaxed Ni₂P: space group P-62m, 9 atoms in the primitive cell, 10.95 Å³ per atom, 7.50 g/cm³", "Neighbours: Ni1 has 5 P (1 at 2.33 and 4 at 2.45 Å) and 6 Ni (2 at 2.60 and 4 at 2.65 Å). Ni2 has 4 P (2 at 2.19 and 2 at 2.26 Å) and 8 Ni (2 at 2.60, 2 at 2.61 and 4 at 2.65 Å) [NiP₄ tetrahedron, angles 96 to 115°]. P1 has 9 Ni (6 at 2.26 and 3 at 2.33 Å) [PNi₉ tricapped trigonal prism]. P2 has 9 Ni (3 at 2.19 and 6 at 2.45 Å) [PNi₉ tricapped trigonal prism].", "Formation energy: −0.479 eV per atom, from ferromagnetic fcc Ni (space group Fm-3m) and black P (space group Cmce; measured enthalpies usually start from red P or else from white P, which lies higher).", "Magnetism: no moments. No lower state came from starting with parallel or opposed spins.", "Band gap (r²SCAN): none, so it is a metal. The density of states at the Fermi level, averaged over about 0.1 eV, is 0.64 per eV per atom."]}, "run_times": {"this_calculation": ["ABINIT, r²SCAN single point, 11 runs: from 3.2 min (9 atoms, 360 k-points, light settings) to 1.7 h (18 atoms, 180 k-points, spin-polarised, light settings) on 16 vCPUs, summing to 3.6 h.", "The learned potential PET-OMat, finite-difference Hessian to precondition DFT's relaxation, 2 runs (9 atoms): 9 to 10 s each on 4 vCPUs (AMD EPYC).", "ABINIT, r²SCAN relaxation, 2 runs (9 atoms): 9.8 min (588 k-points, 2 steps) and 11 min (225 k-points, 3 steps) on 16 vCPUs.", "ABINIT, r²SCAN single point with band energies (9 atoms, 588 k-points, bands at 120 k-points): 22 min on 16 vCPUs (Intel Xeon).", "Together these used 69 vCPU-hours."]}}